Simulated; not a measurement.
{"reaction": "[Cu(H₂O)₄]⁺ + C₂H₃N ⇌ [Cu(C₂H₃N)(H₂O)₃]⁺ + H₂O", "what": "Binding of C₂H₃N, to give Cu(I) with 1 × acetonitrile, at a net charge of +1", "ligand": {"name": "acetonitrile", "as_a_neutral_molecule": "C₂H₃N", "SMILES_without_its_movable_protons,_and_with_its_donors_numbered": "CC#[N:1]"}, "about": "An equilibrium in water at 25 °C and infinite dilution, of the sort that decides what wet etches, cleans and polishes dissolve and keep in solution. A complex here has one central atom, and is given in its lowest form found, with whatever number of bound waters that has. Ions and ligands are crossed to fill series, so many of these species would really precipitate, polymerise or react further, or form too slowly to be seen, and none of that is considered.", "series": ["Binding of C₂H₃N, to give M(I) with 1 × acetonitrile, at a net charge of +1", "Binding of L, with a charge of 0, to give Cu(I) with 1 × L, at a net charge of +1", "Binding of C₂H₃N, to give Cu(I) with n × acetonitrile, at a net charge of +1"], "method": {"solvent": "There are two models of the water, both inside a continuum. The fuller one gives each solute 12 explicit outer waters, beyond any that are bound to its centre. The other has no outer waters. The continuum has no hydrogen bonds, and hydrates small or highly charged ions too weakly, so without outer waters a reaction that neutralises charge is often too favourable by many powers of ten.", "structures": "The learned potential OrbMol-v2, with a cheap continuum and corrections from DFT, searched the number of bound waters, the donors, the protons' places, the shape and the conformation. The lowest forms were then relaxed in B3LYP-D4 by PySCF, in C-PCM water with SMD's radii, with def2-SVP on H to F, def2-TZVP on heavier atoms (less the main groups' f functions), and diffuse functions on N, chalcogens and halogens. They were ranked by their free energy in ωB97M-V, the main method, less 8 kJ/mol for each bound water, which is our estimate of its gain from outer waters. The lowest was given outer waters, as were any close second and any likely form with one or two more bound waters, which may last only among outer ones. The lowest of those was then taken, by that method and the potential's vibrations, or by DFT's own where those were in doubt. It's used in every method. The model with no outer waters uses the form from which that cluster was begun, which needn't be its own lowest. Except under its clusters, a species is described below as it is with no outer waters.", "outer_waters": "The learned potential searched about 250 arrangements of the outer waters on that form, and B3LYP-D4 relaxed the whole of the likeliest cluster in which the solute keeps its protons and ligands. Its vibrations are from one-sided differences of DFT's forces, less the potential's estimate of their anharmonic error. A solute X has the chemical potential of X(H₂O)₁₂, less that of (H₂O)₁₂ at a twelfth of the liquid's concentration. One minimum so stands for the liquid's many arrangements. Bound waters may come off as it relaxes, which leaves more than 12 outer ones, and those further ones are subtracted at water's own chemical potential. The solute's conformation isn't searched again among the waters, so it may keep an inner hydrogen bond that they would really open. A free ligand, or an ion with only water's ligands, usually has the mean of two or three independent searches. Any CCSD(T) value with outer waters is ωB97M-V's, plus what CCSD(T) changes in the reaction without them, in which each proton is for this counted as H₃O⁺ less H₂O. There is none if a species has another form among the waters.", "free_energies": "All methods share the terms for nuclear motion: a rigid rotor with B3LYP-D4's unscaled harmonic vibrations, from differences of its forces, with Grimme's free-rotor entropy for modes under about 100 cm⁻¹. Small imaginary wavenumbers, which waters' nearly free turns often give, count as real. The terms include the spin's multiplicity and the symmetry number, which for a complex and its clusters is that of its donors on the nearest ideal polyhedron, halved if it's chiral and its ligand isn't. A linear complex has the whole molecule's, if that is larger. Other forms, conformers and orbital degeneracy aren't counted. Solutes are at 1 mol/L, and water is the pure liquid.", "energies": "Final energies are single points by PySCF, in the def2-TZVPD basis with density fitting, in SMD's continuum of water at 25 °C, with SMD18's radii for Br and I and at least 2 Å for each metal. Elements past Kr have def2's scalar-relativistic core potentials, and there is no other relativity, no spin–orbit coupling and no counterpoise correction. The second continuum is C-PCM, with 1.2 times the van der Waals radii (1.32 Å for H, and at least 2.4 Å for metals) and no surface tensions. The values in a vacuum are on the same structures. There most ions with two or more negative charges don't bind their last electrons, which only the basis holds in. CCSD(T) is a composite estimate of its basis limit in a vacuum, with ωB97M-V's solvation energy added: Hartree–Fock in quadruple zeta, MP2's correlation extrapolated from triple and quadruple zeta (both by PySCF), and Psi4's DLPNO-CCSD(T) less its local MP2 in triple zeta, with its normal cut-offs, but for a tight one on pairs and looser ones on triples. The bases are jun-cc-pV(n+d)Z for H, B to F and Al to Cl, cc-pwCVnZ for the d block, and aug-cc-pwCVnZ less its highest diffuse shell for the heavier p block, with core potentials from Cu on. The d block's outer cores and the heavier p block's d shells are correlated, and other cores are frozen. On 14 small reactions of ours, the local approximation was 0.014 eV (0.6% of their mean size) from canonical CCSD(T) on average, and at most 0.04 eV (3%), and bound every complex a little too weakly.", "water": "With outer waters, a water molecule's chemical potential is the step from (H₂O)₁₂ to (H₂O)₁₃, by the means of about 16 searches of each. Without them, it's that of one molecule in the continuum, at 55.34 mol/L.", "properties": "Charges, spins and Wiberg's bond orders are of ωB97M-V's orbitals in SMD, in intrinsic atomic orbitals that are built on the free atoms' Hartree–Fock orbitals. The frontier levels are that calculation's too, where the lowest empty one is often a diffuse state, and the dipole is about the centre of mass.", "tests": "Of 464 species that were searched again with twice the starts, 13 came out over 14 kJ/mol lower with outer waters, which is 2.5 powers of ten in a constant, and 13 as much higher. The largest fall was 25 kJ/mol. Of 925 searches of outer waters on ions that had several, 1 ended over 25 kJ/mol above their middle one, or the lower of two. Such a stray is left out, but wouldn't be noticed in a complex with a ligand, which nearly always has only one. In 189 reactions with no outer waters, ωB97M-V/def2-QZVPPD was 2.9 kJ/mol from the main method on average (4.2% of their free energies' mean size). In 189 reactions with no outer waters, ωB97M-V by Psi4 was 0.9 kJ/mol from the main method on average (1.3% of their free energies' mean size).", "runs": "The runs below include those on rival forms, whose warnings needn't apply to the forms that are used."}, "results": [{"model": "with 12 outer waters", "equation": "[Cu(H₂O)₄]⁺ + C₂H₃N ⇌ [Cu(C₂H₃N)(H₂O)₃]⁺ + H₂O", "known_error": "Against 553 binding constants that were measured, or follow from measured constants, ωB97M-V's values with 12 outer waters were 2.5 powers of ten off on average (50% of their mean size), with a mean error of +1.8. The other methods' average misses were: PBE0-D3(BJ) 3.3, r²SCAN-D4 2.9, CCSD(T) 2.5 (on 131). Between like-charged cases that differ only in the ion or the ligand, the 2741 changes were off by 67% of their measured mean size, and 92% of the 1754 of a power of ten or more had the right sign. Within one oxidation state, the 2708 changes were off by 67% of their measured mean size, and 92% of the 1736 of a power of ten or more had the right sign. The check of ωB97M-V, whose marks were 2 powers of ten, 50% and 85%, was missed. For the 270 with a ligand that we class, like this one, as binding by one donor, the mean error was +0.3, with a standard deviation of 1.9. For the 8 with this case's charges, the mean error was +0.3, with a standard deviation of 1.5. For the 5 with this ion, the mean error was −1.1, with a standard deviation of 1.3. Too few have this ligand to give an error for those.", "scatter": "Independent searches of one solute's outer waters scatter by about 6 kJ/mol, which here is a standard deviation of about 1.4 in the value.", "log₁₀ K of binding": {"ωB97M-V": 4.5, "PBE0-D3(BJ)": 6.1, "r²SCAN-D4": 8.1, "CCSD(T)": 5.4}, "agreement": "The 4 methods agree in sign, and span 3.6, or 80% of ωB97M-V's value. They share the structures and the model of the water, whose errors aren't in that spread."}, {"model": "with no outer waters", "equation": "[Cu(H₂O)₄]⁺ + C₂H₃N ⇌ [Cu(C₂H₃N)(H₂O)₃]⁺ + H₂O", "known_error": "Against 553 binding constants that were measured, or follow from measured constants, ωB97M-V's values with no outer waters were 9.3 powers of ten off on average (185% of their mean size), with a mean error of +9.3. The other methods' average misses were: PBE0-D3(BJ) 10.0, r²SCAN-D4 10.1, LC-ωPBE-D3(BJ) 10.4, CCSD(T) 9.1 (on 188). Between like-charged cases that differ only in the ion or the ligand, the 2741 changes were off by 121% of their measured mean size, and 93% of the 1754 of a power of ten or more had the right sign. Within one oxidation state, the 2708 changes were off by 120% of their measured mean size, and 93% of the 1736 of a power of ten or more had the right sign. The check of ωB97M-V, whose marks were 2 powers of ten, 50% and 85%, was missed. For the 270 with a ligand that we class, like this one, as binding by one donor, the mean error was +6.9, with a standard deviation of 5.1. For the 8 with this case's charges, the mean error was +3.2, with a standard deviation of 1.3. For the 5 with this ion, the mean error was +1.9, with a standard deviation of 2.8. Too few have this ligand to give an error for those.", "log₁₀ K of binding": {"ωB97M-V": 3.8, "PBE0-D3(BJ)": 5.5, "r²SCAN-D4": 8.3, "LC-ωPBE-D3(BJ)": 5.5, "CCSD(T)": 4.8}, "agreement": "The 5 methods agree in sign, and span 4.5, or 118% of ωB97M-V's value. They share the structures and the model of the water, whose errors aren't in that spread.", "in_another_continuum": {"ωB97M-V in C-PCM": 3.1}}], "free_energy's_parts_kJ_per_mol": {"ωB97M-V energy in a vacuum": -75.2, "ωB97M-V SMD solvation": 39.4, "B3LYP-D4 nuclear motion, with spin and symmetry": 14.1, "total with no outer waters": -21.7, "ωB97M-V change to the model with outer waters": -3.8, "total with 12 outer waters": -25.5}, "species": [{"species": "[Cu(H₂O)₄]⁺", "spin": "singlet", "coordination_number": 4, "shape": "tetrahedral", "bonds_to_the_centre": [{"donor": "H₂O", "B3LYP-D4_lengths_Å": [2.13, 2.135, 2.158, 2.171], "ωB97M-V_bond_orders": [0.12, 0.11, 0.1, 0.1]}], "ωB97M-V_charges_e": {"Cu": 0.76, "H₂O, on average": 0.06}, "most_positive_proton": {"on": "O", "ωB97M-V_charge_e": 0.43, "B3LYP-D4_bond_length_Å": 0.97}, "ωB97M-V_levels_eV": {"highest filled": -8.526, "lowest empty": 0.333}, "ωB97M-V_dipole_D": 4.19, "ωB97M-V_SMD_solvation_energy_kJ_per_mol": -285.2, "CCSD_T1_diagnostic": 0.0129, "B3LYP-D4_zero_point_energy_kJ_per_mol": 247.7, "B3LYP-D4_symmetric_stretch_of_the_bonds_to_the_centre_cm⁻¹": 277, "symmetry_number": 12, "searched": {"relaxations by the learned potential": 264, "constitutions ranked by DFT": 9, "forms that DFT began to relax": 6}, "other_forms": [{"form": "[Cu(H₂O)₃]⁺", "spin": "singlet", "shape": "T-shaped", "donors": {"H₂O": 3}, "free_energy_above_it_with_no_outer_waters_kJ_per_mol": {"ωB97M-V": -3.2, "PBE0-D3(BJ)": -3.8, "r²SCAN-D4": -4.4, "LC-ωPBE-D3(BJ)": -6.5}}, {"form": "[Cu(H₂O)₂]⁺", "spin": "singlet", "shape": "linear", "donors": {"H₂O": 2}, "free_energy_above_it_with_no_outer_waters_kJ_per_mol": {"ωB97M-V": -0.9, "PBE0-D3(BJ)": -2.3, "r²SCAN-D4": 0.8, "LC-ωPBE-D3(BJ)": -6.2}}], "forms_compared_with_outer_waters": {"about": "Each is from its own search, and as DFT left it. Their free energies are by ωB97M-V and the learned potential's vibrations, and are unsure by about 10 kJ/mol. ", "forms": [{"form": "[Cu(H₂O)₄]⁺", "spin": "singlet", "shape": "tetrahedral", "donors": {"H₂O": 4}, "free_energy_kJ_per_mol": 0}, {"form": "[Cu(H₂O)₃]⁺", "spin": "singlet", "shape": "trigonal planar", "donors": {"H₂O": 3}, "free_energy_kJ_per_mol": 6}]}, "its_clusters_with_outer_waters": [{"hydrogen_bonds_given_to_the_outer_waters": 8, "hydrogen_bonds_taken_from_them": 4, "ωB97M-V_charge_on_them_e": 0.31, "B3LYP-D4_bonds_to_the_centre_Å": {"H₂O": [2.062, 2.175, 2.176, 2.201]}, "ωB97M-V_chemical_potential_less_that_with_no_outer_waters_kJ_per_mol": -1.8}, {"hydrogen_bonds_given_to_the_outer_waters": 8, "hydrogen_bonds_taken_from_them": 4, "ωB97M-V_charge_on_them_e": 0.32, "B3LYP-D4_bonds_to_the_centre_Å": {"H₂O": [2.064, 2.183, 2.183, 2.208]}, "ωB97M-V_chemical_potential_less_that_with_no_outer_waters_kJ_per_mol": -3.8}]}, {"species": "C₂H₃N", "spin": "singlet", "ωB97M-V_most_negative_donor's_charge_e": -0.41, "ωB97M-V_levels_eV": {"highest filled": -11.78, "lowest empty": 1.219}, "ωB97M-V_dipole_D": 5.35, "ωB97M-V_SMD_solvation_energy_kJ_per_mol": -17.9, "CCSD_T1_diagnostic": 0.0126, "B3LYP-D4_zero_point_energy_kJ_per_mol": 117.6, "symmetry_number": 3, "searched": {"relaxations by the learned potential": 88, "constitutions ranked by DFT": 1, "forms that DFT began to relax": 1}, "its_clusters_with_outer_waters": [{"hydrogen_bonds_given_to_the_outer_waters": 0, "hydrogen_bonds_taken_from_them": 1, "ωB97M-V_charge_on_them_e": -0.06, "ωB97M-V_chemical_potential_less_that_with_no_outer_waters_kJ_per_mol": 25.1}, {"hydrogen_bonds_given_to_the_outer_waters": 0, "hydrogen_bonds_taken_from_them": 1, "ωB97M-V_charge_on_them_e": -0.05, "ωB97M-V_chemical_potential_less_that_with_no_outer_waters_kJ_per_mol": 14.4}, {"hydrogen_bonds_given_to_the_outer_waters": 0, "hydrogen_bonds_taken_from_them": 1, "ωB97M-V_charge_on_them_e": -0.06, "ωB97M-V_chemical_potential_less_that_with_no_outer_waters_kJ_per_mol": 18.5}]}, {"species": "[Cu(C₂H₃N)(H₂O)₃]⁺", "spin": "singlet", "coordination_number": 4, "shape": "distorted tetrahedral", "bonds_to_the_centre": [{"donor": "N of C₂H₃N", "B3LYP-D4_lengths_Å": [1.887], "ωB97M-V_bond_orders": [0.28]}, {"donor": "H₂O", "B3LYP-D4_lengths_Å": [2.18, 2.184, 2.187], "ωB97M-V_bond_orders": [0.09, 0.09, 0.09]}], "ωB97M-V_charges_e": {"Cu": 0.77, "C₂H₃N": 0.08, "H₂O, on average": 0.05}, "most_positive_proton": {"on": "O", "ωB97M-V_charge_e": 0.428, "B3LYP-D4_bond_length_Å": 0.97}, "ωB97M-V_levels_eV": {"highest filled": -8.992, "lowest empty": 0.503}, "ωB97M-V_dipole_D": 2.52, "ωB97M-V_SMD_solvation_energy_kJ_per_mol": -232.9, "CCSD_T1_diagnostic": 0.0155, "B3LYP-D4_zero_point_energy_kJ_per_mol": 308.4, "symmetry_number": 3, "searched": {"relaxations by the learned potential": 132, "constitutions ranked by DFT": 4, "forms that DFT began to relax": 6}, "other_forms": [{"form": "[Cu(C₂H₃N)(H₂O)₂]⁺", "spin": "singlet", "shape": "trigonal planar", "donors": {"N of C₂H₃N": 1, "H₂O": 2}, "free_energy_above_it_with_no_outer_waters_kJ_per_mol": {"ωB97M-V": -5.8, "PBE0-D3(BJ)": -6.3, "r²SCAN-D4": -0.1, "LC-ωPBE-D3(BJ)": -8.4}}, {"form": "[Cu(C₂H₃N)(H₂O)]⁺", "spin": "singlet", "shape": "linear", "donors": {"N of C₂H₃N": 1, "H₂O": 1}, "free_energy_above_it_with_no_outer_waters_kJ_per_mol": {"ωB97M-V": -1.6, "PBE0-D3(BJ)": -2.1, "r²SCAN-D4": 11.5, "LC-ωPBE-D3(BJ)": -5.7}}], "B3LYP-D4_harmonic_wavenumbers_cm⁻¹": "16 27 31 43 73 80 83 103 126 127 144 219 221 258 327 353 361 368 414 414 443 457 464 968 1024 1025 1362 1396 1396 1576 1579 1581 2376 3045 3147 3147 3760 3762 3763 3835 3836 3837", "B3LYP-D4_atoms_Å": "Cu 0.000 0.000 0.000; C -0.381 1.241 -4.304; C -0.260 0.840 -2.916; N -0.163 0.519 -1.807; H -1.444 1.376 -4.557; H 0.155 2.189 -4.461; H 0.053 0.464 -4.951; O 1.629 -1.232 0.781; O -1.474 -1.182 1.087; O 0.201 1.395 1.668; H -2.268 -1.397 0.572; H 0.240 2.327 1.402; H 2.334 -1.403 0.137; H -1.808 -0.712 1.868; H 1.026 1.245 2.158; H 1.319 -2.113 1.046", "forms_compared_with_outer_waters": {"about": "Each is from its own search, and as DFT left it. Their free energies are by ωB97M-V and the learned potential's vibrations, and are unsure by about 10 kJ/mol. ", "forms": [{"form": "[Cu(C₂H₃N)(H₂O)₃]⁺", "spin": "singlet", "shape": "tetrahedral", "donors": {"N of C₂H₃N": 1, "H₂O": 3}, "free_energy_kJ_per_mol": 0}, {"form": "[Cu(C₂H₃N)(H₂O)₂]⁺", "spin": "singlet", "shape": "T-shaped", "donors": {"N of C₂H₃N": 1, "H₂O": 2}, "free_energy_kJ_per_mol": 11}]}, "its_clusters_with_outer_waters": [{"hydrogen_bonds_given_to_the_outer_waters": 6, "hydrogen_bonds_taken_from_them": 3, "ωB97M-V_charge_on_them_e": 0.23, "B3LYP-D4_bonds_to_the_centre_Å": {"N of C₂H₃N": [1.897], "H₂O": [2.116, 2.204, 2.219]}, "ωB97M-V_chemical_potential_less_that_with_no_outer_waters_kJ_per_mol": 3.7}], "the_first_cluster's_B3LYP-D4_atoms_Å": "Cu 0.000 0.000 0.000; C -1.830 0.660 -4.060; C -1.241 0.500 -2.745; N -0.771 0.360 -1.696; H -2.799 1.173 -3.972; H -1.159 1.255 -4.697; H -1.982 -0.331 -4.514; O 1.586 -1.527 -0.098; O -1.186 -1.142 1.488; O 0.691 1.375 1.452; H -1.985 -1.501 1.020; H 0.940 2.246 1.064; H 2.477 -1.090 -0.088; H -1.489 -0.466 2.137; H 1.537 1.057 1.872; H 1.511 -2.061 0.724; O 0.843 -2.723 2.270; H 0.001 -2.231 2.086; H 0.602 -3.658 2.350; O -3.223 -2.092 0.008; H -2.805 -2.382 -0.844; H -3.652 -2.885 0.363; O 1.890 3.627 0.456; H 1.563 4.532 0.344; H 2.560 3.656 1.188; O 2.639 -1.575 3.986; H 2.211 -1.361 4.829; H 1.942 -2.021 3.446; O 3.701 3.308 2.461; H 3.474 3.734 3.301; H 3.523 2.347 2.600; O 3.848 -0.069 -0.082; H 4.726 -0.365 -0.416; H 3.552 0.682 -0.655; O 2.777 1.974 -1.568; H 1.977 1.584 -1.953; H 2.444 2.616 -0.897; O -1.490 1.080 3.090; H -1.228 0.985 4.018; H -0.662 1.324 2.609; O -2.061 -2.787 -2.360; H -2.309 -3.679 -2.647; H -1.070 -2.785 -2.348; O 6.311 -0.922 -1.004; H 6.325 -1.873 -1.197; H 7.017 -0.798 -0.350; O 3.079 0.636 2.435; H 2.983 -0.147 3.031; H 3.470 0.308 1.589; O 0.675 -2.710 -2.375; H 1.048 -2.319 -1.545; H 1.074 -3.591 -2.440"}], "run_times": ["a search by a learned potential (OrbMol-v2, with a cheap continuum), with single points by B3LYP-D4 in C-PCM water in PySCF, 3 runs (3 to 16 atoms): 18 to 95 s each on 8 vCPUs (AMD EPYC).", "relaxation of the likeliest forms by B3LYP-D4 in C-PCM water, in PySCF, 3 runs (3 to 13 atoms): 17 to 305 s each on 4 vCPUs (AMD EPYC, Intel Xeon).", "a search by a learned potential (OrbMol-v2, with a cheap continuum), with single points and forces by B3LYP-D4 in C-PCM water in PySCF, 2 runs (13 to 16 atoms): 83 to 128 s each on 8 vCPUs (AMD EPYC).", "vibrations by B3LYP-D4 in C-PCM water, in PySCF, 7 runs (3 to 13 atoms): 5 to 267 s each on 4 vCPUs (AMD EPYC).", "def2-TZVPD single points in PySCF, in four functionals in SMD water, and in ωB97M-V also in C-PCM and a vacuum, 8 runs (3 to 16 atoms): 11 to 358 s each on 4 vCPUs (AMD EPYC).", "a search of outer waters by a learned potential (OrbMol-v2, with a cheap continuum), 9 runs (42 to 52 atoms): 508 to 982 s each on 32 vCPUs (AMD EPYC).", "relaxation with outer waters by B3LYP-D4 in C-PCM water, in PySCF, 9 runs (42 to 52 atoms): 319 to 1,091 s each on 16 vCPUs (AMD EPYC, Intel Xeon).", "def2-TZVPD single points in PySCF, in three functionals in SMD water, 6 runs (46 to 52 atoms): 637 to 1,025 s each on 16 vCPUs (AMD EPYC).", "vibrations with outer waters by B3LYP-D4 in C-PCM water, in PySCF, 9 runs (42 to 52 atoms): 822 to 2,055 s each on 32 vCPUs (AMD EPYC, Intel Xeon).", "def2-TZVPD single points in PySCF, in three functionals in SMD water, 3 runs (42 atoms): 720 to 1,108 s each on 8 vCPUs (AMD EPYC, Intel Xeon).", "relaxation of the likeliest forms by B3LYP-D4 in C-PCM water, in PySCF (16 atoms): 271 s on 8 vCPUs (AMD EPYC).", "vibrations by B3LYP-D4 in C-PCM water, in PySCF (16 atoms): 238 s on 16 vCPUs (Intel Xeon)."]}